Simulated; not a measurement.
{"formula": "SrIrIn4", "space_group": "Pmma", "property": "electric field gradients and quadrupole couplings", "method": {"name": "r²SCAN", "program": "dft", "known_error": "These runs use's own PAW data, which differ from the ground state's."}, "notes": ["The gradients are for atoms at rest. Vzz is the tensor's principal value of largest size. A coupling is the size of eQVzz/h, for the isotope's tabulated quadrupole moment Q (Stone, IAEA, INDC(NDS)-0833, 2021). A site's number counts its element's sites in the structure's order.", "Spin–orbit coupling is left out, which can move the gradients at and beside Ir and In. In our tests it moved some heavy elements' by next to nothing, and Bi's in Bi₂Se₃ by over half."], "caution": "Some of these results are doubtful; see the notes after them.", "structure": {"cell": {"a": 8.696, "b": 4.346, "c": 7.694}, "sites": [["Sr", "2e", 0.25, 0, 0.3949], ["Ir", "2e", 0.25, 0, 0.811], ["In", "2a", 0, 0, 0], ["In", "2f", 0.25, 0.5, 0.0589], ["In", "4j", 0.0671, 0.5, 0.6919]], "relaxed_in": "r²SCAN", "starting_structure": "a calculated one from the Materials Project"}, "values": {"sites": {"Sr": {"Vzz_1e21_V_per_m2": -4.96, "asymmetry": 0.73, "isotope": "87Sr", "quadrupole_coupling_size_MHz": 36.6, "highest_NQR_line_MHz": 5.83}, "Ir": {"Vzz_1e21_V_per_m2": 1.32, "asymmetry": 0.87, "Vzz_axis": "along b", "isotope": "191Ir", "quadrupole_coupling_size_MHz": 26.0, "highest_NQR_line_MHz": 14.5}, "In1": {"Vzz_1e21_V_per_m2": -29.9, "asymmetry": 0.16, "isotope": "115In", "quadrupole_coupling_size_MHz": 557, "highest_NQR_line_MHz": 92.7}, "In2": {"Vzz_1e21_V_per_m2": 6.67, "asymmetry": 0.28, "isotope": "115In", "quadrupole_coupling_size_MHz": 125, "highest_NQR_line_MHz": 20.6}, "In3": {"Vzz_1e21_V_per_m2": 10.9, "asymmetry": 0.4, "isotope": "115In", "quadrupole_coupling_size_MHz": 203, "highest_NQR_line_MHz": 33.4}}}, "ground_state": {"method": "r²SCAN", "program": "dft", "energy_above_hull_meV_per_atom": 0, "magnetic_order": "none"}, "notes_on_the_results": {"notes": ["At Ir, a coarser mesh of k-points changes the gradient by 23%.", "By Löwdin's projections in the DFT code, Ir's d orbitals hold 8.20 electrons, and dxy + dx²−y² − (dxz + dyz)/2 − dz² is −0.01, with z along the axis of Vzz. These counts move charge from anions to cations, so they compare only between sites with like neighbours, and to about 0.03 electron. A positive imbalance makes Vzz more positive, but uneven p orbitals, which aren't counted, often outweigh it.", "The gradient at Ir is less sure than the known error says.", "At Sr, In1, In2 and In3, a coarser mesh of k-points may change the gradient by up to a quarter, or by 0.04 × 10²¹ V/m² where it is small.", "Where the asymmetry is near 1, Vzz's sign and axis say little."]}, "run_times": {"this_property": ["r²SCAN single point with electric field gradients (12 atoms, 660 k-points): 74 s on 4 vCPUs (Intel Xeon).", "r²SCAN single point with electric field gradients on a coarser k-mesh as a check (12 atoms, 320 k-points): 29 s on 4 vCPUs (Intel Xeon).", "r²SCAN single point (12 atoms, 320 k-points): 12 s on 16 vCPUs (AMD EPYC).", "Together these used 10 vCPU-minutes."]}}